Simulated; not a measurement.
{"series": "Guests making the same hops into vacancies of amorphous Ru₅₀Ti₅₀, in which only the guest changes", "guest": "Ga", "host": "amorphous Ru₅₀Ti₅₀", "what": "One Ga atom on a site of Ru or Ti, hopping into a vacancy of that site's element beside it. A real glass needn't diffuse by vacancies, which can close up, above all when it's warm.", "method": "Plane-wave PAW DFT in our DFT code, in neutral cells at the host's own lattice, with a Gaussian smearing of 0.1 eV and no vibrational terms. r²SCAN relaxed the atoms to about 0.025 eV/Å, and ran climbing-image elastic bands to 0.06, at the one k-point (¼, ¼, ¼) and without the program's default test that a top has only one unstable direction. Its energies are single points with a search for lower electronic states, on a shifted 2×2×2 mesh, with a smooth cutoff centred on 510 eV, and are extrapolated to no smearing. PBEsol and RPBE have the same structures, scaled to the host's volume in that functional, with no relaxation or search of their own, so a very low barrier can come out negative. They start from r²SCAN's state, or for a foreign guest from V to Ni afresh, with a moment on it.", "search": "The learned potential PET-MAD-S 1.6 tried 24 random vacancies, each with up to three of its nearest like atoms. 20 stayed open at both ends of a hop with a barrier, and each took its easiest such hop. r²SCAN ran 12 of them for the host's own atom, and these are among those that it confirmed. So they aren't a fair sample of all its sites, and probably favour that atom over a guest. A guest starts from that atom's band. The potential also relaxed three bowed paths for it, and r²SCAN ran the lowest that went another way, if that was about as low. Other neighbours' hops, and the vacancy's way back round the guest, weren't tried.", "definitions": "The substitution energy is that of exchanging a host atom for the guest, with both elements as reservoirs. It and the binding count from any lower state to which the host relaxed once its atom was put back (host_settled_by_eV). A vacancy's formation energy is against its own element too. The binding is positive where the guest makes the vacancy cheaper to form. The barrier is the path's top over its start. The activation over the host's own atom is the guest's barrier, less that atom's on the same hop and less the binding. An element's reference is its crystal, relaxed in each functional: orthorhombic (α) Ga; hexagonal close-packed Ru; hexagonal close-packed Ti. A rate is (kT/h) exp(−barrier/kT), with that prefactor assumed, for a guest that is already at the start. It ignores the hop back, and so is no rate of diffusion. Neighbours lie within 0.45 Å of the sum of the two covalent radii. Charges and volumes are Bader's, and are null where the program warned of unstable basins at or beside the guest, and for Be, whose charges proved erratic. Moments are Hirshfeld's, and in a host that is otherwise no magnet a small one on the cell alone may be an artefact. atoms_near lists those within 3.6 Å of the guest, by their x, y and z from it in Å. band is at the one k-point, and gives each image's distance of the guest from its start in Å, and its energy in eV. Of the other bands, an unfinished one was usually stopped as too high, so its top is no saddle, and one to no well ends under 0.05 eV below its top. band's_warnings are the program's own codes. estimated_change_at_a_relaxed_volume_eV comes from the pressures and the bulk modulus, and isn't included in any value.", "lab_check": "This missed its check. In 14 cases in glasses of metals alone, changes between guests in the main method's mean activation over the host's own atom were set against those in measured activation energies of diffusion (Hahn et al., 1987; Dörner and Mehrer, 1991; Sharma et al., 1994; Faupel et al., 2003). They were off by a mean of 0.28 eV, or 99% of their measured size, and 3 of the 6 over 0.3 eV had the right sign. No barrier, binding, substitution energy or vacancy's energy was checked by itself.", "known_errors": "Sites differ, and one guest's barriers in one host scatter by a median 60% of their mean. A missed path leaves a barrier too high. Twice as many bowed paths from another seed moved 48 barriers by a mean of 0.000 eV (0.0% of their mean size). Going from the one k-point to the mesh moved 1309 barriers of voids and vacancies by a mean of 0.05 eV (5% of their mean size), and a 3×3×3 mesh then moved 16 voids' barriers by a mean of 0.02 eV (1% of their mean size). VASP's r²SCAN, on the same structures, differed from 23 barriers by a mean of 0.005 eV (0.5% of their mean size). The test of a top's order left 13 voids' barriers unchanged, 12 of them in metallic glasses. Three more, in trial cells of nitrides, gave no comparison, as the repeat found a lower start. No larger cell was tried.", "the_host": {"cells": "3 periodic cells with no surface, chosen from four or five for a low energy and no strong Bragg peak, though so small a cell can be partly ordered or demixed. Learned potentials quenched them from the melt (NEP89, under 1 GPa, at about 100 K/ps; PET-MAD-S 1.6 at about 100 and 2000 K/ps). The learned PET-MAD-S 1.6 annealed each briefly and kept whichever of 510 or more local disturbances, swaps of unlike atoms among them, lowered it, and r²SCAN relaxed it to about zero stress. Such a glass can still settle further, and a deposited film can be more porous, less pure or crystalline.", "atoms_in_a_cell": {"Ru": 50, "Ti": 50}, "in_r²SCAN_without_spin": {"density_g_cm3": 8.17, "one_cell's_rough_bulk_modulus_GPa": 200, "states_at_the_Fermi_level_per_eV_and_atom": 0.7, "mean_Bader_charges_e": {"Ru": -1.29, "Ti": 1.29}}}, "over_the_hops": {"on_Ru_sites": {"substitution_energy_eV": {"count": 3, "mean": {"r²SCAN": -0.43, "PBEsol": -0.51, "RPBE": -0.36}, "r²SCAN's_range": [-1.04, -0.1], "r²SCAN's_standard_error": 0.3, "methods'_agreement_beyond_0.05_eV": {"on_each_member's_sign": {"agree": 3, "disagree": 0}, "on_each_pair's_order": {"agree": 2, "disagree": 0, "too_close_to_tell": 1}}}, "binding_to_the_vacancy_eV": {"count": 3, "mean": {"r²SCAN": -0.07, "PBEsol": -0.07, "RPBE": -0.07}, "r²SCAN's_range": [-0.39, 0.28], "r²SCAN's_standard_error": 0.19, "methods'_agreement_beyond_0.05_eV": {"on_each_member's_sign": {"agree": 3, "disagree": 0}, "on_each_pair's_order": {"agree": 3, "disagree": 0}}}, "barrier_eV": {"count": 3, "mean": {"r²SCAN": 0.51, "PBEsol": 0.45, "RPBE": 0.41}, "r²SCAN's_range": [0.4, 0.63], "r²SCAN's_standard_error": 0.07, "methods'_agreement_beyond_0.05_eV": {"on_each_member's_sign": {"agree": 3, "disagree": 0}, "on_each_pair's_order": {"agree": 2, "disagree": 0, "too_close_to_tell": 1}}}, "activation_over_the_host's_own_atom_eV": {"count": 3, "mean": {"r²SCAN": -0.15, "PBEsol": -0.17, "RPBE": -0.18}, "r²SCAN's_range": [-0.49, 0.05], "r²SCAN's_standard_error": 0.17, "methods'_agreement_beyond_0.05_eV": {"on_each_member's_sign": {"agree": 1, "disagree": 0, "too_close_to_tell": 2}, "on_each_pair's_order": {"agree": 2, "disagree": 0, "too_close_to_tell": 1}}}}, "on_Ti_sites": {"substitution_energy_eV": {"count": 1, "mean": {"r²SCAN": 0.05, "RPBE": 0.09}, "methods'_agreement_beyond_0.05_eV": {"on_each_member's_sign": {"agree": 0, "disagree": 0, "too_close_to_tell": 1}}}, "binding_to_the_vacancy_eV": {"count": 1, "mean": {"r²SCAN": 0.12}, "methods'_agreement_beyond_0.05_eV": {"on_each_member's_sign": {"agree": 1, "disagree": 0}}}, "barrier_eV": {"count": 1, "mean": {"r²SCAN": 1.04, "PBEsol": 0.95, "RPBE": 0.88}, "methods'_agreement_beyond_0.05_eV": {"on_each_member's_sign": {"agree": 1, "disagree": 0}}}, "activation_over_the_host's_own_atom_eV": {"count": 1, "mean": {"PBEsol": -0.1, "RPBE": -0.15}, "methods'_agreement_beyond_0.05_eV": {"on_each_member's_sign": {"agree": 1, "disagree": 0}}}}}, "hops": [{"hop": 1, "cell": 1, "between_sites_of": "Ru", "barrier_eV": {"r²SCAN": 0.49, "PBEsol": 0.51, "RPBE": 0.43}, "end_over_start_eV": {"r²SCAN": 0.22, "PBEsol": 0.28, "RPBE": 0.25}, "substitution_energy_eV": {"r²SCAN": -0.1, "PBEsol": -0.21, "RPBE": -0.08}, "binding_to_the_vacancy_eV": {"r²SCAN": 0.28, "PBEsol": 0.24, "RPBE": 0.21}, "activation_over_the_host's_own_atom_eV": {"r²SCAN": -0.49, "PBEsol": -0.45, "RPBE": -0.45}, "barrier_of_the_host's_own_atom_eV": {"r²SCAN": 0.7, "RPBE": 0.68}, "vacancy's_formation_energy_with_no_guest_eV": {"r²SCAN": 1.43, "PBEsol": 1.34, "RPBE": 1.22}, "log10_of_the_hop's_rate_per_s": {"100 °C": {"r²SCAN": 6.2, "PBEsol": 5.9, "RPBE": 7.0, "spread": 1.1}, "400 °C": {"r²SCAN": 9.4, "PBEsol": 9.3, "RPBE": 9.9, "spread": 0.6}}, "in_r²SCAN": {"with_no_vacancy": {"distance_from_the_site_Å": 0.5, "neighbours": {"Ru": {"count": 3, "shortest_Å": 2.47, "mean_Å": 2.58}, "Ti": {"count": 8, "shortest_Å": 2.62, "mean_Å": 2.83}}, "charge_e": -0.79, "volume_Å³": 18.0, "moment_μB": 0.0}, "at_the_start": {"neighbours": {"Ru": {"count": 2, "shortest_Å": 2.6, "mean_Å": 2.63}, "Ti": {"count": 9, "shortest_Å": 2.68, "mean_Å": 2.89}}, "charge_e": -1.09, "volume_Å³": 21.2, "moment_μB": 0.0, "atoms_near": "Ru 1.51 -2.08 -0.40; Ru 2.53 0.52 0.58; Ti -2.38 -1.05 -0.66; Ti 0.51 1.54 2.20; Ti 2.06 0.09 -1.92; Ti -0.85 1.23 -2.43; Ti -0.15 -1.74 -2.28; Ti -1.79 -0.48 2.20; Ti 0.62 2.82 -0.28; Ti -2.31 1.78 0.62; Ti -0.56 -3.16 0.55"}, "at_the_top": {"neighbours": {"Ru": {"count": 2, "shortest_Å": 2.44, "mean_Å": 2.5}, "Ti": {"count": 4, "shortest_Å": 2.59, "mean_Å": 2.76}}, "charge_e": -0.57, "volume_Å³": 19.9, "moment_μB": 0.0, "atoms_near": "Ru 1.25 -1.61 -1.35; Ru 2.34 1.00 -0.24; Ti 0.20 2.10 1.50; Ti -2.19 0.13 1.50; Ti -2.48 -0.58 -1.35; Ti -0.78 -2.80 -0.31; Ru 2.08 0.07 2.42; Ti 2.90 -1.43 0.73; Ru 0.91 -2.54 1.93; Ti 1.93 0.50 -2.76; Ti 0.42 3.24 -1.03; Ti -2.65 2.33 -0.14; Ti -0.39 -1.38 -3.25; Ti -0.12 -0.82 3.49"}, "moving_most_across_the_top": "the guest", "at_the_end": {"neighbours": {"Ru": {"count": 5, "shortest_Å": 2.5, "mean_Å": 2.71}, "Ti": {"count": 6, "shortest_Å": 2.65, "mean_Å": 2.82}}, "charge_e": -0.47, "volume_Å³": 17.5, "moment_μB": 0.0}, "jump_Å": 1.82, "neighbours_left_behind": 5, "other_atoms_that_moved_over_1_Å": [], "band": [[0.0, 0.0], [0.2], [0.6, 0.37], [1.0, 0.5], [1.4, 0.38], [1.6, 0.23], [1.8, 0.17]], "moved_with_spin": false, "rise_in_the_cell's_pressure_from_start_to_top_GPa": 0.37, "estimated_change_at_a_relaxed_volume_eV": {"barrier": 0.01}}}, {"hop": 2, "cell": 1, "between_sites_of": "Ru", "barrier_eV": {"r²SCAN": 0.4, "PBEsol": 0.32, "RPBE": 0.32}, "end_over_start_eV": {"r²SCAN": 0.24, "PBEsol": 0.24, "RPBE": 0.21}, "substitution_energy_eV": {"r²SCAN": -0.17, "PBEsol": -0.22, "RPBE": -0.08}, "binding_to_the_vacancy_eV": {"r²SCAN": -0.39, "PBEsol": -0.33, "RPBE": -0.32}, "activation_over_the_host's_own_atom_eV": {"r²SCAN": 0.05, "PBEsol": -0.04, "RPBE": -0.03}, "barrier_of_the_host's_own_atom_eV": {"r²SCAN": 0.74, "PBEsol": 0.69, "RPBE": 0.67}, "vacancy's_formation_energy_with_no_guest_eV": {"r²SCAN": 1.45, "PBEsol": 1.38, "RPBE": 1.3}, "log10_of_the_hop's_rate_per_s": {"100 °C": {"r²SCAN": 7.5, "PBEsol": 8.6, "RPBE": 8.6, "spread": 1.1}, "400 °C": {"r²SCAN": 10.1, "PBEsol": 10.8, "RPBE": 10.8, "spread": 0.7}}, "in_r²SCAN": {"with_no_vacancy": {"distance_from_the_site_Å": 0.2, "neighbours": {"Ru": {"count": 3, "shortest_Å": 2.56, "mean_Å": 2.64}, "Ti": {"count": 7, "shortest_Å": 2.62, "mean_Å": 2.72}}, "charge_e": -0.76, "volume_Å³": 17.7, "moment_μB": 0.0}, "at_the_start": {"neighbours": {"Ru": {"count": 2, "shortest_Å": 2.62, "mean_Å": 2.74}, "Ti": {"count": 7, "shortest_Å": 2.63, "mean_Å": 2.71}}, "charge_e": -1.07, "volume_Å³": 20.9, "moment_μB": 0.0}, "at_the_top": {"neighbours": {"Ru": {"count": 1, "shortest_Å": 2.62, "mean_Å": 2.62}, "Ti": {"count": 7, "shortest_Å": 2.54, "mean_Å": 2.73}}, "charge_e": -1.18, "volume_Å³": 22.2, "moment_μB": 0.0, "atoms_near": "Ti 2.22 -0.55 -1.11; Ti -1.95 1.68 -0.24; Ru 1.44 1.98 -0.93; Ti -1.27 0.12 2.34; Ti 0.26 -2.50 0.90; Ti 0.34 2.42 1.38; Ti -2.52 -1.29 -0.01; Ti 0.19 0.82 -2.91; Ru 3.00 0.87 1.26; Ti -0.06 -2.83 -2.09"}, "moving_most_across_the_top": "the guest", "at_the_end": {"neighbours": {"Ru": {"count": 2, "shortest_Å": 2.63, "mean_Å": 2.66}, "Ti": {"count": 7, "shortest_Å": 2.53, "mean_Å": 2.71}}, "charge_e": -1.12, "volume_Å³": 21.2, "moment_μB": 0.0}, "jump_Å": 2.44, "neighbours_left_behind": 6, "other_atoms_that_moved_over_1_Å": [], "band": [[0.0, 0.0], [0.3, 0.08], [0.7, 0.23], [1.3, 0.32], [1.7, 0.37], [2.1, 0.3], [2.4, 0.21]], "moved_with_spin": false, "rise_in_the_cell's_pressure_from_start_to_top_GPa": 0.04, "estimated_change_at_a_relaxed_volume_eV": {"barrier": 0.0}}}, {"hop": 3, "cell": 2, "between_sites_of": "Ru", "barrier_eV": {"r²SCAN": 0.63, "PBEsol": 0.53, "RPBE": 0.48}, "end_over_start_eV": {"r²SCAN": 0.26, "PBEsol": 0.27, "RPBE": 0.23}, "substitution_energy_eV": {"r²SCAN": -1.04, "PBEsol": -1.09, "RPBE": -0.91}, "binding_to_the_vacancy_eV": {"r²SCAN": -0.09}, "activation_over_the_host's_own_atom_eV": {"r²SCAN": -0.01, "PBEsol": -0.02, "RPBE": -0.07}, "vacancy's_formation_energy_with_no_guest_eV": {"PBEsol": 1.84, "RPBE": 1.68}, "log10_of_the_hop's_rate_per_s": {"100 °C": {"r²SCAN": 4.4, "PBEsol": 5.8, "RPBE": 6.4, "spread": 2.0}, "400 °C": {"r²SCAN": 8.4, "PBEsol": 9.2, "RPBE": 9.5, "spread": 1.1}}, "in_r²SCAN": {"with_no_vacancy": {"distance_from_the_site_Å": 0.4, "neighbours": {"Ru": {"count": 7, "shortest_Å": 2.55, "mean_Å": 2.69}, "Ti": {"count": 4, "shortest_Å": 2.68, "mean_Å": 2.73}}, "charge_e": -0.07, "volume_Å³": 13.8, "moment_μB": 0.0}, "at_the_start": {"neighbours": {"Ru": {"count": 6, "shortest_Å": 2.53, "mean_Å": 2.7}, "Ti": {"count": 4, "shortest_Å": 2.68, "mean_Å": 2.69}}, "charge_e": -0.14, "volume_Å³": 14.8, "moment_μB": 0.0, "cell's_moment_μB": 1.0, "atoms_near": "Ru -2.42 -0.70 0.30; Ru 0.50 1.49 -2.05; Ru 2.53 0.78 0.18; Ru -0.50 -2.61 0.17; Ti 0.62 2.58 0.33; Ti -1.60 -0.03 -2.16; Ti 0.98 0.27 2.50; Ti 1.86 -1.98 -0.05; Ru -1.36 1.19 2.19; Ru 0.63 -1.52 -2.41; Ru -1.27 -1.46 2.56; Ti 2.58 -0.06 -2.31"}, "at_the_top": {"neighbours": {"Ru": {"count": 3, "shortest_Å": 2.48, "mean_Å": 2.54}, "Ti": {"count": 4, "shortest_Å": 2.55, "mean_Å": 2.76}}, "charge_e": -0.23, "volume_Å³": 17.2, "moment_μB": 0.0, "cell's_moment_μB": 0.5, "atoms_near": "Ru -1.64 -1.84 0.15; Ru -1.15 0.18 2.27; Ti 1.81 1.80 0.06; Ru 1.28 0.46 -2.21; Ti -0.69 -1.16 -2.28; Ti 1.61 -0.65 2.24; Ti -2.97 0.10 -0.25; Ti -1.80 2.41 1.37; Ru 0.71 2.23 2.37; Ru -0.39 -2.45 2.33; Ru 3.40 -0.19 -0.06; Ti -1.69 1.82 -2.40; Ti 2.46 -2.58 -0.26"}, "moving_most_across_the_top": "the guest", "at_the_end": {"neighbours": {"Ru": {"count": 5, "shortest_Å": 2.54, "mean_Å": 2.73}, "Ti": {"count": 6, "shortest_Å": 2.59, "mean_Å": 2.78}}, "charge_e": -0.48, "volume_Å³": 16.7, "moment_μB": 0.0}, "jump_Å": 2.41, "neighbours_left_behind": 5, "other_atoms_that_moved_over_1_Å": [], "band": [[0.0, 0.0], [0.0, 0.06], [0.2, 0.14], [0.4, 0.24], [0.8, 0.44], [1.3, 0.57], [1.8, 0.47], [2.3, 0.32], [2.4, 0.29], [2.4, 0.24]], "moved_with_spin": false, "rise_in_the_cell's_pressure_from_start_to_top_GPa": 0.15, "estimated_change_at_a_relaxed_volume_eV": {"barrier": 0.0}}}, {"hop": 4, "cell": 3, "between_sites_of": "Ti", "barrier_eV": {"r²SCAN": 1.04, "PBEsol": 0.95, "RPBE": 0.88}, "end_over_start_eV": {"r²SCAN": -0.28, "PBEsol": -0.26, "RPBE": -0.24}, "substitution_energy_eV": {"r²SCAN": 0.05, "PBEsol": -0.01, "RPBE": 0.09}, "binding_to_the_vacancy_eV": {"r²SCAN": 0.12}, "activation_over_the_host's_own_atom_eV": {"PBEsol": -0.1, "RPBE": -0.15}, "vacancy's_formation_energy_with_no_guest_eV": {"r²SCAN": 2.28, "PBEsol": 2.26, "RPBE": 2.06}, "log10_of_the_hop's_rate_per_s": {"100 °C": {"r²SCAN": -1.1, "PBEsol": 0.1, "RPBE": 1.0, "spread": 2.1}, "400 °C": {"r²SCAN": 5.4, "PBEsol": 6.0, "RPBE": 6.6, "spread": 1.2}}, "in_r²SCAN": {"with_no_vacancy": {"distance_from_the_site_Å": 0.2, "neighbours": {"Ru": {"count": 7, "shortest_Å": 2.56, "mean_Å": 2.68}, "Ti": {"count": 5, "shortest_Å": 2.61, "mean_Å": 2.89}}, "charge_e": -0.03, "volume_Å³": 13.9, "moment_μB": 0.0}, "at_the_start": {"neighbours": {"Ru": {"count": 7, "shortest_Å": 2.48, "mean_Å": 2.63}, "Ti": {"count": 3, "shortest_Å": 2.63, "mean_Å": 2.79}}, "charge_e": 0.02, "volume_Å³": 13.8, "moment_μB": 0.0}, "at_the_top": {"neighbours": {"Ru": {"count": 4, "shortest_Å": 2.42, "mean_Å": 2.56}, "Ti": {"count": 3, "shortest_Å": 2.55, "mean_Å": 2.76}}, "charge_e": 0.02, "volume_Å³": 15.1, "moment_μB": 0.0, "atoms_near": "Ru -1.00 -1.89 1.14; Ru -0.35 1.15 -2.11; Ru 2.14 1.16 -0.27; Ti 1.71 -0.48 1.84; Ti -2.57 0.17 -0.55; Ru -0.73 0.67 2.75; Ti -1.04 -2.35 -1.70; Ru 2.73 -1.51 -0.68; Ru -2.02 2.52 -0.35; Ru 1.42 2.06 2.11; Ru 0.53 3.29 -0.35; Ru 2.18 0.20 -2.71"}, "moving_most_across_the_top": "the guest", "at_the_end": {"neighbours": {"Ru": {"count": 7, "shortest_Å": 2.56, "mean_Å": 2.6}, "Ti": {"count": 4, "shortest_Å": 2.67, "mean_Å": 2.8}}, "charge_e": -0.01, "volume_Å³": 13.3, "moment_μB": 0.0}, "jump_Å": 2.8, "neighbours_left_behind": 5, "other_atoms_that_moved_over_1_Å": [], "band": [[0.0, 0.0], [0.0, 0.08], [0.2, 0.15], [0.7, 0.65], [1.5, 1.13], [2.1, 0.79], [2.5, 0.22], [2.7], [2.8, -0.25], [2.8, -0.29]], "moved_with_spin": false, "rise_in_the_cell's_pressure_from_start_to_top_GPa": 0.29, "estimated_change_at_a_relaxed_volume_eV": {"barrier": 0.02}}}], "run_times": ["r²SCAN relaxations and elastic bands in our DFT code, for a hop into a vacancy, 4 runs (99 atoms): 27 to 46 s each on one H200.", "searches for lower electronic states, and single points in r²SCAN, PBEsol and RPBE, in our DFT code, 6 runs (99 to 100 atoms): 41 to 124 s each on one H200.", "a search for paths on the learned potential PET-MAD-S 1.6, 4 runs (99 atoms): 189 to 826 s each on 4 vCPUs (AMD EPYC).", "r²SCAN relaxations and elastic bands in our DFT code, for a hop into a vacancy, 4 runs (99 atoms): 26 to 42 s each on one H100.", "searches for lower electronic states, and single points in r²SCAN, PBEsol and RPBE, in our DFT code, 9 runs (99 to 100 atoms): 39 to 154 s each on one H100.", "r²SCAN relaxations in our DFT code, of a guest on the host's site, 4 runs (100 atoms): 143 to 232 s each on 8 vCPUs (AMD EPYC 9755).", "r²SCAN relaxation of an element's crystal in our DFT code, 3 runs (2 to 4 atoms): 12 to 23 s each on 8 vCPUs (AMD EPYC).", "PBEsol relaxation of an element's crystal in our DFT code, 3 runs (2 to 4 atoms): 8 to 18 s each on 8 vCPUs (AMD EPYC).", "RPBE relaxation of an element's crystal in our DFT code, 3 runs (2 to 4 atoms): 8 to 18 s each on 8 vCPUs (AMD EPYC)."]}